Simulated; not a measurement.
{"material": "amorphous Al₂Hf₂O₇ on InAs", "family": "amorphous insulators on silicon, germanium and other cubic channels", "design": {"channel": "InAs", "host": "Al", "guest": "Hf", "share": 0.5, "nitrogen": 0}, "what": "one periodic stack of amorphous Al₂Hf₂O₇ and InAs(001), with two interfaces", "formula": "Al30Hf30In48As40O117", "method": "A stack is periodic, with two abrupt interfaces on InAs(001), and has no native oxide, interlayer, hydrogen or fixed charge. Both of the channel's faces end in In. The insulator has just enough extra anions to take the electrons of the faces' cut bonds. The insulator was melted and quenched between the faces by the learned potential PET-MAD, with every mass set to 25 u, under restraints that keep the channel whole, its back bonds free of anions, the anions apart and the film unpolarised. Then r²SCAN relaxed it for up to about eight steps at one k-point, with the channel's inner planes held, and lined up the two sides by the potentials at their atoms. The insulator's edges are medians over 6 cells of the glass alone, which PET-MAD quenched and r²SCAN relaxed. They are from PBE0 with 1/ε∞ of exact exchange, in one snapshot of PET-MAD's zero-point and 300 K vibrations. The channel's edges are HSE06's at r²SCAN's lattice, with the valence edge raised as spin–orbit coupling raises r²SCAN's. The code is our DFT code, but for the channel's lattice and spin–orbit shift and the glass's ε∞, which are VASP's.", "check_against_measurements": {"summary": "This method failed its check, against internal photoemission from one group on 12 channels and photoemission from seven groups on silicon. Between channels, a change in the insulator's conduction edge over the channel's valence edge was 0.68 eV off (root mean square), where 0.5 was allowed and predicting no change gives 0.70. A change of insulator was 0.69 eV off for electrons, against 0.64, and 0.87 for holes, against 0.92. Without silica, both were about twice as far off as predicting no change. Against internal photoemission, the conduction edges of insulators other than silica lay 0.5 eV too low on silicon, on average, and 0.5 eV too high on germanium. Barriers for holes were 0.7 eV too high on average, and Al₂O₃'s and HfO₂'s on silicon 0.9 to 2.3 eV too high. Nine of the alloy channels weren't compared, SiGe among them. The channel's gap, which the barrier for electrons subtracts, is unchecked, as are the density, the permittivity and the bonds.", "properties": {}}, "caveats": ["The potential feels no long-range field, and it sets where the ions near the interface end up, and so the interface's dipole. Melting eight pairs again in r²SCAN moved their mean barriers by up to 0.7 eV, and the standard errors leave that out.", "A stack has a gap if r²SCAN gives it over 0.3 eV at its one k-point. The others are averaged in, and the mean is unsound if they are the majority.", "By our own rule, a cell is partly crystallised if its cations' strongest Bragg peak is over half a perfect crystal's. Glassy ones have 0.15 to 0.4 of it, and some lie between.", "The hybrid's gaps of these glasses can miss those of real films by about 2 eV either way. Silica's is 9.9 eV against a measured 8.9 (Afanas'ev and Stesmans, 2000)."], "against_photoemission": "This very pair wasn't compared. In the check's Al₂O₃ on InAs, the insulator's conduction edge over the channel's valence edge is 0.26 eV above one group's measured value, and the barrier for holes is 0.80 eV above what follows from that group's gap of the insulator. This design may miss by another amount.", "this_stack": {"electron_barrier_ev": 3.584, "hole_barrier_ev": 2.822, "r2scan_gap_at_one_k_point_ev": 1.332}, "mean_of_all_stacks": {"electron_barrier_ev": 3.629, "hole_barrier_ev": 2.777, "percent_with_a_gap": 100.0}, "partly_crystallised": false, "strongest_bragg_peak_of_the_cations": 0.167, "mean_atom_of_the_channel_faces": {"bonds_to_insulator_anions": 2.438, "bonds_to_insulator_cations": 0.312, "bonds_along_the_face": 0.0, "share_with_under_four_bonds": 0.062}, "largest_force_left_ev_angstrom": 0.077, "quench_ps": 13.8, "structure_from_learned_potential": {"lattice_angstrom": [[12.219, 0.0, 0.0], [0.0, 12.219, 0.0], [0.0, 0.0, 32.298]], "sites_fractional": [["In", 0.0378, 0.0476, 0.4625], ["In", 0.2633, 0.2675, 0.4809], ["In", 0.0085, 0.5053, 0.463], ["In", 0.2682, 0.7554, 0.4924], ["In", 0.4769, 0.9754, 0.4639], ["In", 0.7497, 0.2858, 0.4622], ["In", 0.5058, 0.522, 0.4795], ["In", 0.7322, 0.7295, 0.474], ["As", 0.1355, 0.3713, 0.4227], ["As", 0.3709, 0.1341, 0.4282], ["As", 0.1392, 0.8763, 0.4327], ["As", 0.3754, 0.6434, 0.4302], ["As", 0.6125, 0.4006, 0.4216], ["As", 0.8679, 0.1322, 0.4253], ["As", 0.6247, 0.866, 0.4237], ["As", 0.8762, 0.6369, 0.424], ["In", 0.0024, 0.2541, 0.3772], ["In", 0.2511, 0.0023, 0.379], ["In", 0.0082, 0.7615, 0.3792], ["In", 0.258, 0.508, 0.3802], ["In", 0.5004, 0.2535, 0.3784], ["In", 0.749, 0.9977, 0.3783], ["In", 0.4975, 0.7479, 0.377], ["In", 0.7555, 0.5079, 0.3766], ["As", 0.125, 0.125, 0.331], ["As", 0.375, 0.375, 0.331], ["As", 0.125, 0.625, 0.331], ["As", 0.375, 0.875, 0.331], ["As", 0.625, 0.125, 0.331], ["As", 0.875, 0.375, 0.331], ["As", 0.625, 0.625, 0.331], ["As", 0.875, 0.875, 0.331], ["In", 0.0, 0.0, 0.2837], ["In", 0.25, 0.25, 0.2837], ["In", 0.0, 0.5, 0.2837], ["In", 0.25, 0.75, 0.2837], ["In", 0.5, 0.0, 0.2837], ["In", 0.75, 0.25, 0.2837], ["In", 0.5, 0.5, 0.2837], ["In", 0.75, 0.75, 0.2837], ["As", 0.125, 0.375, 0.2364], ["As", 0.375, 0.125, 0.2364], ["As", 0.125, 0.875, 0.2364], ["As", 0.375, 0.625, 0.2364], ["As", 0.625, 0.375, 0.2364], ["As", 0.875, 0.125, 0.2364], ["As", 0.625, 0.875, 0.2364], ["As", 0.875, 0.625, 0.2364], ["In", 0.0, 0.25, 0.1892], ["In", 0.25, 0.0, 0.1892], ["In", 0.0, 0.75, 0.1892], ["In", 0.25, 0.5, 0.1892], ["In", 0.5, 0.25, 0.1892], ["In", 0.75, 0.0, 0.1892], ["In", 0.5, 0.75, 0.1892], ["In", 0.75, 0.5, 0.1892], ["As", 0.125, 0.125, 0.1419], ["As", 0.375, 0.375, 0.1419], ["As", 0.125, 0.625, 0.1419], ["As", 0.375, 0.875, 0.1419], ["As", 0.625, 0.125, 0.1419], ["As", 0.875, 0.375, 0.1419], ["As", 0.625, 0.625, 0.1419], ["As", 0.875, 0.875, 0.1419], ["In", 0.9949, 0.0056, 0.0927], ["In", 0.2465, 0.2551, 0.0968], ["In", 0.9875, 0.5098, 0.094], ["In", 0.2403, 0.7577, 0.0956], ["In", 0.5034, 0.9984, 0.0972], ["In", 0.7506, 0.2537, 0.0915], ["In", 0.5008, 0.4971, 0.0961], ["In", 0.7547, 0.7495, 0.0946], ["As", 0.1158, 0.3777, 0.0523], ["As", 0.3737, 0.1245, 0.055], ["As", 0.1147, 0.8756, 0.0445], ["As", 0.3673, 0.6239, 0.0543], ["As", 0.6222, 0.3861, 0.0436], ["As", 0.875, 0.1296, 0.0425], ["As", 0.6339, 0.8823, 0.0506], ["As", 0.87, 0.635, 0.0401], ["In", 0.0137, 0.2516, 0.999], ["In", 0.2653, 0.9896, 0.0082], ["In", 0.996, 0.7607, 0.9892], ["In", 0.2209, 0.5198, 0.0106], ["In", 0.5049, 0.2323, 0.0075], ["In", 0.7475, 0.9996, 0.9966], ["In", 0.4868, 0.7634, 0.0157], ["In", 0.7044, 0.5499, 0.9971], ["O", 0.19, 0.5747, 0.6902], ["O", 0.5047, 0.4794, 0.9263], ["O", 0.1629, 0.3522, 0.5263], ["O", 0.0054, 0.729, 0.8358], ["Hf", 0.3657, 0.3826, 0.9153], ["O", 0.0652, 0.6809, 0.7544], ["O", 0.5472, 0.0718, 0.6532], ["O", 0.5815, 0.8963, 0.5874], ["Hf", 0.7442, 0.5102, 0.6858], ["Al", 0.8891, 0.4338, 0.5348], ["Al", 0.2879, 0.132, 0.6706], ["O", 0.1709, 0.8622, 0.8033], ["Hf", 0.8563, 0.3753, 0.9166], ["O", 0.3293, 0.893, 0.8719], ["Al", 0.8685, 0.8847, 0.9193], ["O", 0.6245, 0.2312, 0.5046], ["O", 0.8588, 0.1831, 0.8115], ["Hf", 0.1437, 0.919, 0.6713], ["O", 0.4296, 0.5302, 0.6959], ["Al", 0.3007, 0.2686, 0.5847], ["Hf", 0.3423, 0.9347, 0.7344], ["O", 0.1412, 0.6506, 0.9783], ["Al", 0.6483, 0.7764, 0.6917], ["Hf", 0.4626, 0.9222, 0.6402], ["O", 0.413, 0.8329, 0.7805], ["Al", 0.5233, 0.298, 0.538], ["Al", 0.3871, 0.9254, 0.8245], ["O", 0.7728, 0.8154, 0.6685], ["O", 0.9315, 0.3741, 0.9685], ["O", 0.4203, 0.0298, 0.5903], ["O", 0.9878, 0.8626, 0.6707], ["Al", 0.7097, 0.8905, 0.7802], ["Hf", 0.5142, 0.6062, 0.6524], ["O", 0.7555, 0.7145, 0.5916], ["O", 0.1085, 0.1626, 0.4991], ["Al", 0.8555, 0.0966, 0.5905], ["Al", 0.4842, 0.1429, 0.6121], ["Al", 0.3886, 0.6915, 0.583], ["O", 0.5453, 0.0158, 0.5213], ["Al", 0.6733, 0.3113, 0.7434], ["O", 0.1349, 0.1064, 0.8507], ["O", 0.5407, 0.8128, 0.907], ["Hf", 0.2052, 0.2563, 0.8413], ["O", 0.8644, 0.8851, 0.9739], ["Hf", 0.1426, 0.5216, 0.7501], ["Al", 0.5374, 0.7614, 0.7803], ["O", 0.3436, 0.6368, 0.5365], ["O", 0.4929, 0.9398, 0.7078], ["Al", 0.8622, 0.9312, 0.6661], ["O", 0.6641, 0.0292, 0.7621], ["O", 0.6474, 0.1481, 0.8555], ["O", 0.0443, 0.2935, 0.8305], ["O", 0.9655, 0.3332, 0.5619], ["O", 0.2906, 0.4115, 0.5933], ["O", 0.3193, 0.0151, 0.7902], ["O", 0.3758, 0.275, 0.9642], ["O", 0.8422, 0.8145, 0.7788], ["Hf", 0.9063, 0.8781, 0.8322], ["O", 0.8237, 0.2029, 0.6236], ["Hf", 0.9598, 0.3187, 0.7756], ["Al", 0.1252, 0.7312, 0.8007], ["Hf", 0.5595, 0.0927, 0.7168], ["O", 0.7273, 0.4307, 0.8682], ["Al", 0.233, 0.6393, 0.9368], ["Hf", 0.8451, 0.2049, 0.6903], ["O", 0.9213, 0.5529, 0.8917], ["O", 0.7291, 0.5062, 0.9366], ["O", 0.3886, 0.8781, 0.5077], ["Hf", 0.3197, 0.2612, 0.7515], ["O", 0.5532, 0.4369, 0.5409], ["O", 0.5155, 0.979, 0.8348], ["Al", 0.1132, 0.8128, 0.5898], ["O", 0.2318, 0.251, 0.6963], ["O", 0.5199, 0.6365, 0.5893], ["Hf", 0.6292, 0.9156, 0.8692], ["Al", 0.0157, 0.6643, 0.8876], ["O", 0.3845, 0.8314, 0.591], ["O", 0.5998, 0.618, 0.8697], ["O", 0.85, 0.9559, 0.6113], ["O", 0.1415, 0.0936, 0.6581], ["Al", 0.7246, 0.1179, 0.8077], ["O", 0.339, 0.6357, 0.6327], ["O", 0.9839, 0.7699, 0.9236], ["O", 0.2984, 0.4304, 0.7585], ["O", 0.6442, 0.6139, 0.5093], ["O", 0.818, 0.3245, 0.7457], ["O", 0.1609, 0.6281, 0.8888], ["O", 0.6702, 0.2094, 0.7042], ["O", 0.1899, 0.1942, 0.7802], ["Hf", 0.4035, 0.9167, 0.9243], ["Al", 0.6282, 0.4065, 0.9105], ["O", 0.4808, 0.3056, 0.7453], ["Hf", 0.4962, 0.653, 0.9197], ["Hf", 0.9673, 0.1328, 0.855], ["O", 0.9362, 0.9788, 0.8839], ["O", 0.3517, 0.7194, 0.9353], ["Al", 0.0634, 0.6447, 0.543], ["O", 0.9903, 0.1199, 0.5727], ["Al", 0.0863, 0.2527, 0.6999], ["Hf", 0.645, 0.1359, 0.9189], ["O", 0.7092, 0.294, 0.9306], ["O", 0.6286, 0.8085, 0.8186], ["O", 0.3688, 0.2412, 0.8166], ["Al", 0.2536, 0.5593, 0.8527], ["O", 0.2633, 0.2444, 0.9007], ["O", 0.9849, 0.1943, 0.7336], ["Hf", 0.2518, 0.492, 0.531], ["O", 0.7868, 0.4473, 0.5719], ["O", 0.6352, 0.5059, 0.6328], ["Hf", 0.1486, 0.0209, 0.7916], ["O", 0.575, 0.6579, 0.9752], ["O", 0.5219, 0.0271, 0.9132], ["O", 0.1739, 0.9871, 0.7293], ["O", 0.1702, 0.7708, 0.6377], ["O", 0.737, 0.9984, 0.9209], ["Al", 0.1034, 0.0899, 0.6048], ["O", 0.142, 0.7742, 0.5387], ["O", 0.3865, 0.121, 0.7191], ["O", 0.8714, 0.388, 0.4847], ["O", 0.0548, 0.4364, 0.6345], ["O", 0.9876, 0.0016, 0.8058], ["Al", 0.4574, 0.9272, 0.5539], ["O", 0.084, 0.3744, 0.7322], ["O", 0.1534, 0.5759, 0.5788], ["O", 0.3565, 0.4287, 0.4904], ["O", 0.9892, 0.4951, 0.7804], ["O", 0.916, 0.233, 0.8988], ["O", 0.8001, 0.3656, 0.669], ["O", 0.5142, 0.4295, 0.8165], ["Hf", 0.7355, 0.8793, 0.572], ["Hf", 0.6539, 0.5479, 0.5687], ["Hf", 0.5254, 0.2683, 0.8299], ["O", 0.636, 0.6356, 0.6938], ["O", 0.5042, 0.6208, 0.7834], ["O", 0.7605, 0.9735, 0.8259], ["O", 0.1192, 0.9485, 0.6044], ["Al", 0.506, 0.5648, 0.8339], ["O", 0.3963, 0.8841, 0.9879], ["Al", 0.0712, 0.2405, 0.5445], ["O", 0.6339, 0.8094, 0.743], ["Hf", 0.8776, 0.7061, 0.6311], ["O", 0.5176, 0.3029, 0.8909], ["O", 0.2623, 0.418, 0.8618], ["Hf", 0.4735, 0.4717, 0.749], ["O", 0.3637, 0.2088, 0.6303], ["O", 0.7935, 0.6027, 0.8123], ["O", 0.2825, 0.5011, 0.9472], ["O", 0.9924, 0.7278, 0.588], ["O", 0.3041, 0.0407, 0.9474], ["O", 0.5728, 0.2061, 0.578], ["O", 0.6363, 0.4461, 0.7312], ["Hf", 0.7667, 0.5914, 0.8699], ["O", 0.8655, 0.5517, 0.6391], ["O", 0.9543, 0.56, 0.5265], ["O", 0.7737, 0.8426, 0.5169], ["O", 0.8324, 0.0457, 0.6929], ["O", 0.8448, 0.6089, 0.7173], ["O", 0.3843, 0.254, 0.5405], ["Hf", 0.1927, 0.5013, 0.6297], ["O", 0.316, 0.9818, 0.6648], ["O", 0.754, 0.0584, 0.5545], ["O", 0.7985, 0.803, 0.8796], ["O", 0.2691, 0.8038, 0.7063], ["Hf", 0.9027, 0.6447, 0.7704], ["Al", 0.2534, 0.6971, 0.672], ["Hf", 0.9077, 0.3695, 0.6219], ["O", 0.1467, 0.5887, 0.4978], ["O", 0.1517, 0.1724, 0.98], ["Al", 0.6334, 0.1177, 0.5385], ["O", 0.5283, 0.7766, 0.6594], ["O", 0.1764, 0.1986, 0.5823], ["O", 0.3905, 0.5966, 0.8644], ["O", 0.2036, 0.6064, 0.8051], ["Al", 0.2654, 0.178, 0.9484], ["O", 0.6441, 0.2343, 0.7877], ["O", 0.6233, 0.1281, 0.982], ["O", 0.9899, 0.2579, 0.6597]]}, "structure_after_r2scan": {"lattice_angstrom": [[12.219, 0.0, 0.0], [0.0, 12.219, 0.0], [0.0, 0.0, 32.298]], "sites_fractional": [["In", 0.0359, 0.0348, 0.4635], ["In", 0.2679, 0.2561, 0.4797], ["In", 0.0122, 0.4957, 0.4625], ["In", 0.2742, 0.7416, 0.4922], ["In", 0.4801, 0.9661, 0.4632], ["In", 0.7513, 0.2775, 0.4611], ["In", 0.5065, 0.5128, 0.4811], ["In", 0.7345, 0.7168, 0.4728], ["As", 0.1384, 0.3626, 0.4223], ["As", 0.3746, 0.1252, 0.4275], ["As", 0.1402, 0.8684, 0.4326], ["As", 0.3781, 0.6346, 0.43], ["As", 0.6129, 0.3952, 0.4219], ["As", 0.8693, 0.1241, 0.4254], ["As", 0.6284, 0.8581, 0.4233], ["As", 0.8808, 0.6293, 0.4234], ["In", 0.9999, 0.2504, 0.3778], ["In", 0.2483, 0.9987, 0.3792], ["In", 0.0078, 0.7602, 0.3793], ["In", 0.2561, 0.5048, 0.3805], ["In", 0.4997, 0.2511, 0.3786], ["In", 0.747, 0.9948, 0.3782], ["In", 0.4955, 0.7455, 0.3771], ["In", 0.7539, 0.505, 0.377], ["As", 0.125, 0.125, 0.331], ["As", 0.375, 0.375, 0.331], ["As", 0.125, 0.625, 0.331], ["As", 0.375, 0.875, 0.331], ["As", 0.625, 0.125, 0.331], ["As", 0.875, 0.375, 0.331], ["As", 0.625, 0.625, 0.331], ["As", 0.875, 0.875, 0.331], ["In", 0.0, 0.0, 0.2837], ["In", 0.25, 0.25, 0.2837], ["In", 0.0, 0.5, 0.2837], ["In", 0.25, 0.75, 0.2837], ["In", 0.5, 0.0, 0.2837], ["In", 0.75, 0.25, 0.2837], ["In", 0.5, 0.5, 0.2837], ["In", 0.75, 0.75, 0.2837], ["As", 0.125, 0.375, 0.2364], ["As", 0.375, 0.125, 0.2364], ["As", 0.125, 0.875, 0.2364], ["As", 0.375, 0.625, 0.2364], ["As", 0.625, 0.375, 0.2364], ["As", 0.875, 0.125, 0.2364], ["As", 0.625, 0.875, 0.2364], ["As", 0.875, 0.625, 0.2364], ["In", 0.0, 0.25, 0.1892], ["In", 0.25, 0.0, 0.1892], ["In", 0.0, 0.75, 0.1892], ["In", 0.25, 0.5, 0.1892], ["In", 0.5, 0.25, 0.1892], ["In", 0.75, 0.0, 0.1892], ["In", 0.5, 0.75, 0.1892], ["In", 0.75, 0.5, 0.1892], ["As", 0.125, 0.125, 0.1419], ["As", 0.375, 0.375, 0.1419], ["As", 0.125, 0.625, 0.1419], ["As", 0.375, 0.875, 0.1419], ["As", 0.625, 0.125, 0.1419], ["As", 0.875, 0.375, 0.1419], ["As", 0.625, 0.625, 0.1419], ["As", 0.875, 0.875, 0.1419], ["In", 0.9994, 0.0004, 0.0923], ["In", 0.2514, 0.2499, 0.0963], ["In", 0.9921, 0.5047, 0.0934], ["In", 0.2442, 0.7529, 0.0951], ["In", 0.5067, 0.9948, 0.0971], ["In", 0.7534, 0.2495, 0.0914], ["In", 0.5049, 0.4919, 0.0956], ["In", 0.7595, 0.7437, 0.0941], ["As", 0.1178, 0.369, 0.0516], ["As", 0.3748, 0.1152, 0.0537], ["As", 0.1158, 0.8659, 0.0438], ["As", 0.3689, 0.6157, 0.0539], ["As", 0.6228, 0.375, 0.0428], ["As", 0.8777, 0.1228, 0.0426], ["As", 0.6355, 0.8744, 0.0508], ["As", 0.8719, 0.6252, 0.0393], ["In", 0.0189, 0.2394, 0.9982], ["In", 0.2699, 0.975, 0.0072], ["In", 0.9993, 0.7474, 0.988], ["In", 0.2249, 0.509, 0.0097], ["In", 0.5105, 0.2169, 0.0059], ["In", 0.7548, 0.9862, 0.998], ["In", 0.4925, 0.7513, 0.0153], ["In", 0.7068, 0.5357, 0.996], ["O", 0.1957, 0.556, 0.6893], ["O", 0.5072, 0.4621, 0.9273], ["O", 0.1687, 0.3376, 0.5258], ["O", 0.0082, 0.7074, 0.8349], ["Hf", 0.368, 0.3654, 0.9143], ["O", 0.0685, 0.6584, 0.7535], ["O", 0.5562, 0.0516, 0.6517], ["O", 0.5891, 0.8777, 0.5845], ["Hf", 0.7502, 0.4897, 0.685], ["Al", 0.8951, 0.4185, 0.5335], ["Al", 0.2966, 0.1141, 0.6701], ["O", 0.1711, 0.8408, 0.8013], ["Hf", 0.857, 0.3536, 0.9157], ["O", 0.3393, 0.8786, 0.8698], ["Al", 0.8711, 0.8708, 0.9184], ["O", 0.6313, 0.2169, 0.5036], ["O", 0.8624, 0.1644, 0.8101], ["Hf", 0.1521, 0.902, 0.671], ["O", 0.4358, 0.5189, 0.6956], ["Al", 0.309, 0.2524, 0.5842], ["Hf", 0.3514, 0.9163, 0.7338], ["O", 0.145, 0.6392, 0.9772], ["Al", 0.6552, 0.7593, 0.6904], ["Hf", 0.469, 0.9044, 0.6389], ["O", 0.4237, 0.8168, 0.7799], ["Al", 0.5309, 0.2829, 0.5375], ["Al", 0.401, 0.9112, 0.8234], ["O", 0.7803, 0.7968, 0.667], ["O", 0.935, 0.359, 0.9667], ["O", 0.4286, 0.0134, 0.5893], ["O", 0.9954, 0.8517, 0.6704], ["Al", 0.7172, 0.87, 0.7795], ["Hf", 0.5214, 0.5889, 0.6509], ["O", 0.7617, 0.6964, 0.5888], ["O", 0.1136, 0.1511, 0.497], ["Al", 0.8641, 0.0776, 0.589], ["Al", 0.493, 0.1255, 0.6116], ["Al", 0.3953, 0.6745, 0.582], ["O", 0.5514, 0.0022, 0.5199], ["Al", 0.6735, 0.2913, 0.7416], ["O", 0.1408, 0.0862, 0.8499], ["O", 0.5453, 0.7943, 0.9066], ["Hf", 0.2106, 0.2357, 0.8404], ["O", 0.8705, 0.8749, 0.9731], ["Hf", 0.1467, 0.5002, 0.7489], ["Al", 0.5454, 0.7411, 0.7796], ["O", 0.3531, 0.62, 0.5349], ["O", 0.5019, 0.9196, 0.7062], ["Al", 0.8678, 0.9138, 0.6648], ["O", 0.6734, 0.0071, 0.7603], ["O", 0.6556, 0.1363, 0.8549], ["O", 0.0482, 0.2704, 0.8293], ["O", 0.9696, 0.3141, 0.5593], ["O", 0.2973, 0.3952, 0.593], ["O", 0.3259, 0.9959, 0.7898], ["O", 0.3798, 0.2581, 0.9629], ["O", 0.8489, 0.7934, 0.7786], ["Hf", 0.9135, 0.8601, 0.8314], ["O", 0.8314, 0.1847, 0.6215], ["Hf", 0.9622, 0.2976, 0.7743], ["Al", 0.1282, 0.7091, 0.7997], ["Hf", 0.5695, 0.0722, 0.7155], ["O", 0.7275, 0.4094, 0.8678], ["Al", 0.2353, 0.624, 0.9354], ["Hf", 0.8501, 0.1866, 0.6889], ["O", 0.9227, 0.533, 0.8906], ["O", 0.7305, 0.4901, 0.9357], ["O", 0.3942, 0.8654, 0.5061], ["Hf", 0.3274, 0.2417, 0.7508], ["O", 0.56, 0.4221, 0.5397], ["O", 0.5299, 0.963, 0.8331], ["Al", 0.1213, 0.7965, 0.5896], ["O", 0.2385, 0.2312, 0.6961], ["O", 0.5262, 0.6195, 0.588], ["Hf", 0.6384, 0.8929, 0.8691], ["Al", 0.0166, 0.6446, 0.8869], ["O", 0.3911, 0.8145, 0.5891], ["O", 0.6008, 0.598, 0.8695], ["O", 0.8568, 0.9374, 0.6097], ["O", 0.1495, 0.0765, 0.6574], ["Al", 0.7288, 0.0981, 0.8067], ["O", 0.3451, 0.6188, 0.6312], ["O", 0.9835, 0.7507, 0.9226], ["O", 0.3032, 0.411, 0.757], ["O", 0.6474, 0.6022, 0.5084], ["O", 0.8197, 0.303, 0.7444], ["O", 0.1619, 0.6085, 0.8879], ["O", 0.6741, 0.1922, 0.7015], ["O", 0.1963, 0.1751, 0.7792], ["Hf", 0.4083, 0.9005, 0.9232], ["Al", 0.6288, 0.3887, 0.9108], ["O", 0.4866, 0.2899, 0.743], ["Hf", 0.4981, 0.6353, 0.9196], ["Hf", 0.9725, 0.1148, 0.8535], ["O", 0.9426, 0.9606, 0.883], ["O", 0.354, 0.7039, 0.9334], ["Al", 0.0699, 0.6298, 0.5428], ["O", 0.9992, 0.1012, 0.5714], ["Al", 0.0923, 0.2321, 0.6988], ["Hf", 0.6508, 0.1163, 0.918], ["O", 0.7092, 0.2768, 0.9313], ["O", 0.6365, 0.7874, 0.818], ["O", 0.3758, 0.2221, 0.8156], ["Al", 0.2544, 0.5387, 0.8521], ["O", 0.2679, 0.2254, 0.8997], ["O", 0.9893, 0.1742, 0.732], ["Hf", 0.2566, 0.4766, 0.5306], ["O", 0.7934, 0.4312, 0.5706], ["O", 0.6402, 0.4865, 0.6311], ["Hf", 0.155, 0.0003, 0.7911], ["O", 0.5776, 0.644, 0.9747], ["O", 0.527, 0.0101, 0.9117], ["O", 0.1834, 0.9697, 0.7287], ["O", 0.1765, 0.7532, 0.6377], ["O", 0.7421, 0.9792, 0.9179], ["Al", 0.1122, 0.0731, 0.604], ["O", 0.1498, 0.7588, 0.5383], ["O", 0.3961, 0.102, 0.7183], ["O", 0.8738, 0.3796, 0.4827], ["O", 0.0618, 0.4161, 0.6319], ["O", 0.9928, 0.9845, 0.8049], ["Al", 0.4642, 0.9114, 0.5525], ["O", 0.0869, 0.3548, 0.7304], ["O", 0.1602, 0.5602, 0.5781], ["O", 0.3588, 0.4167, 0.4881], ["O", 0.9929, 0.4725, 0.78], ["O", 0.9152, 0.2112, 0.8979], ["O", 0.8072, 0.3463, 0.6671], ["O", 0.5191, 0.4105, 0.8149], ["Hf", 0.7429, 0.8636, 0.5696], ["Hf", 0.6618, 0.5336, 0.5681], ["Hf", 0.5317, 0.2502, 0.8293], ["O", 0.6469, 0.6187, 0.6904], ["O", 0.5072, 0.6022, 0.7831], ["O", 0.7676, 0.9552, 0.8247], ["O", 0.1303, 0.9321, 0.6036], ["Al", 0.5078, 0.5445, 0.8334], ["O", 0.3995, 0.869, 0.987], ["Al", 0.0786, 0.2242, 0.5436], ["O", 0.6421, 0.7876, 0.7423], ["Hf", 0.8817, 0.6887, 0.6292], ["O", 0.5185, 0.2887, 0.8898], ["O", 0.2628, 0.3977, 0.8607], ["Hf", 0.4778, 0.4549, 0.748], ["O", 0.3721, 0.1911, 0.6296], ["O", 0.7953, 0.5784, 0.8118], ["O", 0.2846, 0.486, 0.9463], ["O", 0.9997, 0.7122, 0.5872], ["O", 0.3067, 0.0236, 0.9459], ["O", 0.5803, 0.1895, 0.577], ["O", 0.6404, 0.4275, 0.7294], ["Hf", 0.7674, 0.5692, 0.8694], ["O", 0.8708, 0.5357, 0.6382], ["O", 0.9607, 0.545, 0.5261], ["O", 0.7837, 0.8287, 0.5148], ["O", 0.8306, 0.028, 0.6903], ["O", 0.8502, 0.5839, 0.7181], ["O", 0.3913, 0.2409, 0.5396], ["Hf", 0.1981, 0.4839, 0.629], ["O", 0.3242, 0.9651, 0.6639], ["O", 0.7623, 0.042, 0.5525], ["O", 0.8014, 0.7882, 0.8787], ["O", 0.2803, 0.7854, 0.7052], ["Hf", 0.9065, 0.6221, 0.771], ["Al", 0.261, 0.6782, 0.6715], ["Hf", 0.9139, 0.3486, 0.6201], ["O", 0.1527, 0.5744, 0.4972], ["O", 0.1549, 0.1581, 0.9789], ["Al", 0.6413, 0.1025, 0.5373], ["O", 0.5367, 0.7593, 0.6574], ["O", 0.1845, 0.182, 0.5812], ["O", 0.3917, 0.5733, 0.8641], ["O", 0.2068, 0.5849, 0.8042], ["Al", 0.2694, 0.1612, 0.9477], ["O", 0.6435, 0.2088, 0.7847], ["O", 0.6283, 0.1094, 0.9812], ["O", 0.9968, 0.2379, 0.6582]]}, "definitions": "The barrier for holes is the channel's valence edge less the insulator's, and that for electrons is the insulator's conduction edge less the channel's. By our own rule, the glass's valence edge passes over one filled level for every 20 anions, which in oxides usually puts it 0.2 to 0.7 eV under the highest, and with nitrogen can put it further. Its conduction edge passes over up to as many empty levels that are spread over fewer than ten atoms.", "run_times": ["r²SCAN and HSE06 on the channel's crystal in our DFT code (8 atoms): 52 s on 16 vCPUs (AMD EPYC).", "melt, quench and vibrations of the glass with PET-MAD, 6 runs (110 atoms): 1,183 to 3,055 s each on 4 vCPUs (AMD EPYC, Intel Xeon).", "r²SCAN relaxation of the glass in our DFT code, 6 runs (110 atoms): 103 to 421 s each on 16 vCPUs (AMD EPYC, Intel Xeon).", "levels of the glass in our DFT code, once with HSE06 and twice with dielectric-dependent PBE0, 6 runs (110 atoms): 289 to 497 s each on 16 vCPUs (AMD EPYC).", "melt and quench of the insulator on the channel with PET-MAD, 10 runs (265 atoms): 637 to 1,677 s each on 16 vCPUs (AMD EPYC, Intel Xeon).", "r²SCAN relaxation of the stack in our DFT code, 10 runs (265 atoms): 443 to 1,024 s each on 16 vCPUs (AMD EPYC, Intel Xeon)."]}